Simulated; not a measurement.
{"formula": "BaTiSe3", "space_group": "P6_3/mmc", "property": "shifts of the vibrations at Γ with pressure", "method": {"name": "harmonic modes at Γ, from force constants by displacements in r²SCAN+rVV10, in cells with 2% less and more volume, with the shape and atoms relaxed", "program": "The DFT code, with our own scripts for the modes and their slopes", "known_error": "In our only test on a metal, Sb, the slope was nearly twice the measured one, while in 14 insulators without moments, half of 62 measured slopes, all under 10 cm⁻¹ per GPa, were met within 0.4."}, "notes": ["A Grüneisen parameter is −d ln ν/d ln V, and a slope is that times the frequency over the bulk modulus, both at zero pressure and 0 K.", "A line whose frequency is imaginary or zero is given no shift.", "Under 50 cm⁻¹ neither a Grüneisen parameter nor a slope counts as a value, since a small error in the forces can change them much.", "In our tests, two codes' Grüneisen parameters differed by up to 0.15 for lines above 170 cm⁻¹, and mostly by up to 0.4 for those from 90 to 150, and none under 90 was compared. For a line near 90 cm⁻¹ that pressure softens fast, they were −5.9 and −4.4.", "A negative frequency is an imaginary one.", "The k-points can move a metal's low modes far: in our tests a denser mesh raised one by half in one metal, and made a large imaginary one real in another."], "caution": "Some of these results are doubtful; see the notes after them.", "values": {"highest_mode_slope_cm-1_per_GPa": null, "highest_mode_gruneisen_parameter": null, "least_gruneisen_parameter_of_modes_from_50_cm-1": null, "modes": [{"frequency_cm-1": -110, "symmetry": "A2u", "allowed_in": "infrared", "gruneisen_parameter": null, "slope_cm-1_per_GPa": null, "kinetic_energy_and_motion": "Ti 88%; stretches Ti–Se"}, {"frequency_cm-1": -99, "symmetry": "E2u", "allowed_in": "neither Raman nor infrared", "gruneisen_parameter": null, "slope_cm-1_per_GPa": null, "kinetic_energy_and_motion": "Ti 87%; stretches Ti–Se"}, {"frequency_cm-1": 22, "symmetry": "A2g", "allowed_in": "neither Raman nor infrared", "gruneisen_parameter": null, "slope_cm-1_per_GPa": null, "kinetic_energy_and_motion": "Se 100%"}, {"frequency_cm-1": 33, "symmetry": "B1u", "allowed_in": "neither Raman nor infrared", "gruneisen_parameter": null, "slope_cm-1_per_GPa": null, "kinetic_energy_and_motion": "Se 100%"}, {"frequency_cm-1": 50, "symmetry": "B1g", "allowed_in": "neither Raman nor infrared", "gruneisen_parameter": null, "slope_cm-1_per_GPa": null, "kinetic_energy_and_motion": "Ba 100%"}, {"frequency_cm-1": 52, "symmetry": "A2u", "allowed_in": "infrared", "gruneisen_parameter": null, "slope_cm-1_per_GPa": null, "kinetic_energy_and_motion": "Ba 66%, Se 33%"}, {"frequency_cm-1": 55, "symmetry": "E2g", "allowed_in": "Raman", "gruneisen_parameter": null, "slope_cm-1_per_GPa": null, "kinetic_energy_and_motion": "Ba 89%"}, {"frequency_cm-1": 67, "symmetry": "E1u", "allowed_in": "infrared", "gruneisen_parameter": null, "slope_cm-1_per_GPa": null, "kinetic_energy_and_motion": "Ba 67%, Se 29%"}, {"frequency_cm-1": 106, "symmetry": "E2g", "allowed_in": "Raman", "gruneisen_parameter": null, "slope_cm-1_per_GPa": null, "kinetic_energy_and_motion": "Se 89%"}, {"frequency_cm-1": 122, "symmetry": "E1g", "allowed_in": "Raman", "gruneisen_parameter": null, "slope_cm-1_per_GPa": null, "kinetic_energy_and_motion": "Se 100%"}, {"frequency_cm-1": 124, "symmetry": "E1u", "allowed_in": "infrared", "gruneisen_parameter": null, "slope_cm-1_per_GPa": null, "kinetic_energy_and_motion": "Se 87%"}, {"frequency_cm-1": 156, "symmetry": "E2u", "allowed_in": "neither Raman nor infrared", "gruneisen_parameter": null, "slope_cm-1_per_GPa": null, "kinetic_energy_and_motion": "Se 87%; stretches Ti–Se"}, {"frequency_cm-1": 168, "symmetry": "E2g", "allowed_in": "Raman", "gruneisen_parameter": null, "slope_cm-1_per_GPa": null, "kinetic_energy_and_motion": "Se 100%"}, {"frequency_cm-1": 182, "symmetry": "B1g", "allowed_in": "neither Raman nor infrared", "gruneisen_parameter": null, "slope_cm-1_per_GPa": null, "kinetic_energy_and_motion": "Se 100%"}, {"frequency_cm-1": 185, "symmetry": "B2u", "allowed_in": "neither Raman nor infrared", "gruneisen_parameter": null, "slope_cm-1_per_GPa": null, "kinetic_energy_and_motion": "Se 94%"}, {"frequency_cm-1": 221, "symmetry": "A1g", "allowed_in": "Raman", "gruneisen_parameter": null, "slope_cm-1_per_GPa": null, "kinetic_energy_and_motion": "Se 100%"}, {"frequency_cm-1": 236, "symmetry": "E1u", "allowed_in": "infrared", "gruneisen_parameter": null, "slope_cm-1_per_GPa": null, "kinetic_energy_and_motion": "Ti 72%, Se 28%; stretches Ti–Se"}, {"frequency_cm-1": 358, "symmetry": "B2u", "allowed_in": "neither Raman nor infrared", "gruneisen_parameter": null, "slope_cm-1_per_GPa": null, "kinetic_energy_and_motion": "Ti 94%; stretches Ti–Se"}], "bulk_modulus_GPa": 46, "percent_change_of_axes_for_1_percent_of_volume": {"a": 0.35, "c": 0.31}}, "structure": {"cell": {"a": 7.028, "c": 6.008}, "sites": [["Ba", "2c", "1/3", "2/3", 0.25], ["Ti", "2a", 0, 0, 0], ["Se", "6h", 0.8306, 0.6612, 0.25]], "relaxed_in": "r²SCAN+rVV10", "starting_structure": "a calculated one from the Materials Project"}, "ground_state": {"method": "r²SCAN+rVV10", "program": "dft", "energy_above_hull_meV_per_atom": 5, "magnetic_order": "none"}, "notes_on_the_results": {"notes": ["If it's really a metal, free electrons largely hide the infrared lines.", "An imaginary frequency means that in r²SCAN+rVV10 the crystal would distort along that vibration. Moving the atoms along the vibration at 110i cm⁻¹ would lower the space group to P6_3mc.", "No shift counts as a value, since the structure is unstable as calculated.", "Its harmonic spectrum, by frozen waves, has a mode of 103i cm⁻¹ at Γ, so the crystal may distort at 0 K, and all of this is for the undistorted structure."]}, "run_times": {"this_property": ["r²SCAN+rVV10 relaxation in a fixed cell, 5 runs (10 atoms, 392 k-points): from 10 s (1 step) to 15 s (2 steps) on 16 vCPUs (AMD EPYC), summing to 61 s.", "r²SCAN+rVV10 finite-difference Γ-point phonons with their ground state, 3 runs (10 atoms, 392 k-points): 2.9 to 3.6 min each on 16 vCPUs (AMD EPYC), summing to 9.7 min.", "Together these used 2.8 vCPU-hours."]}}